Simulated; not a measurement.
{"film": "amorphous In–Ga oxide (In:Ga = 1:1)", "defect": "one added H", "method": "Plane-wave PAW DFT in VASP 6.6.1, with the potentials In_d, Ga_d_GW, Zn, O and H, at 450 eV, in a periodic amorphous cell of about 72 metal atoms, made self-consistent at the one k-point (¼, ¼, ¼). Each run begins with a rough one in PBEsol, which in a charged cell gives a BRMIX warning, as it starts from neutral atoms. Every run is a single point at a structure that r²SCAN relaxed in our DFT code, in a cell that a learned potential had quenched. A defect's structure is a minimum from a search about one site. It needn't be the lowest there, nor its charge the stable one. The cell has one defect for about 100 O, and a uniform background cancels any charge. Its O are matched to the perfect film's by the least movement, which also names any vacant site, and a distance from the defect is from the nearest of that site and its H. r²SCAN and LAK are meta-GGAs, and HSE06 is a screened hybrid. A quadrupole coupling, as NMR sees it, is C_Q = eQV_zz/h, where V_zz is the largest principal value in size of the electric field gradient at the nucleus, with the atoms at rest and no spin. η is that tensor's asymmetry, from 0 to 1, and near 1 the sign of C_Q means little. Q is 2.85783 for ²H, −25.58 for ¹⁷O, 772 for ¹¹⁵In, 107 for ⁷¹Ga and 122 for ⁶⁷Zn, in mb (Pyykkö, Mol. Phys. 116, 1328, 2018), the last good to 8%. The cores are frozen, so their polarisation is left out. The atoms described are any H, any hydroxyl's O, the nearest metal to any H on metal and, where electrons are trapped, the nearby metal or pair of metals whose spheres gain most s electrons in r²SCAN. Beside an H, those must also match the metals that hold the electrons in our DFT code. If that leaves no O or no metal, the most changed one is added, which is that within 4 Å whose 1s level the defect moves most, up or down. In, Ga and Zn count as bonded to O within 2.65, 2.35 and 2.5 Å, and to H within 2.45, 2.2 and 2.25, and H to O within 1.3.", "film's_making": "The film is modelled by 8 cubic, periodic and stoichiometric cells of 180 atoms, with no surface and no hydrogen of their own. A learned potential cooled each from a melt, at 10 K/ps from 1,900 to 700 K, at no pressure. r²SCAN relaxed the cells to zero pressure, though a cube keeps a shear stress of about 1 GPa, and aged them: it put a vacancy (neutral, and +2) or a proton at each O, or a hydride beside each metal atom, relaxed, undid that and relaxed again, and kept any form that was over 0.04 eV lower with no O–O or metal–metal bond. A wider search can still find lower ones. A sputtered or ALD film isn't made so, and its structure may differ.", "known_errors": "Against PySCF's r²SCAN with all electrons in 11 small molecules, the gradients at In, Ga and Zn were on average 10 to 12% too small with the usual potentials, and 2 to 4% with semicore ones, which free the next s and p shells. With either they were about 4% too small at O, and 3% too large at H. In four cells of amorphous InGaZnO₄, semicore potentials raised In's by 10%, Ga's by 9% and Zn's by 4%. No value here is corrected for that. In five defects' cells with the usual potentials, a cutoff of 600 eV or four k-points moved an element's in r²SCAN by under 1% on average. No larger cell was tried, and no second code has repeated a film.", "lab_check": "Against seven measured couplings of Zn, Ga and O in crystalline oxides and hydroxides, r²SCAN's median miss was 20%, which misses our bar of 15%, LAK's 20% and HSE06's 18%. r²SCAN's were 20 to 26% too small at three Ga, 43% at the one Zn, and up to 17% too large at three O. With semicore potentials, which we tried afterwards, its median miss was 18%. We found none at In or H, or in a film.", "series": "Quadrupole couplings: added H atoms in amorphous In–Ga oxide (In:Ga = 1:1)", "cell": {"name": "cell 5, site 122", "atoms_with_no_defect": "In36 Ga36 O108", "side_Å": 13.21, "film's_density_g/cm³": 6.02}, "charge": "+1", "hydrogen_is": "a hydroxyl", "atoms_within_4_Å_of_the_defect_or_described_below,_by_their_numbers_in_this_cell,_xyz_in_Å": "H 180: 0.00 0.00 0.00; O 86: -0.96 -0.16 -0.04; O 174: 1.51 1.16 0.66; O 80: 0.47 0.88 -2.16; O 126: 1.92 -1.24 -1.09; In 11: -1.50 1.32 -1.55; Ga 66: -1.63 -1.78 -1.19; In 18: -1.81 0.34 2.02; In 21: 2.40 0.83 -1.21; Ga 47: 0.43 2.68 0.92; O 76: -1.00 -1.49 2.39; Ga 54: 1.91 0.45 2.28; O 179: -0.13 1.71 2.48; O 82: -0.94 2.90 -0.27; O 122: -0.36 -3.02 -0.36; In 32: 1.59 -2.61 0.48; O 112: 2.82 -1.09 1.48; O 141: -2.43 -0.52 -2.33; O 81: -2.99 -1.71 0.09; Ga 42: 1.91 -1.81 -2.80; O 78: 2.17 2.97 -1.22; O 156: -3.01 1.95 1.57; O 109: 1.43 -0.68 3.64", "nuclei": [{"nucleus": "²H of atom 180", "is": "a hydroxyl's H", "neighbours_(and_how_many_O_each_metal_has)": "nearest O at 0.975 and 2.02 Å; its O has Ga at 2.10 Å (5 O), In at 2.19 Å (6 O), In at 2.28 Å (6 O)", "C_Q_MHz": {"r²SCAN": 0.263, "LAK": 0.263, "HSE06": 0.265}, "η": {"r²SCAN": 0.01, "LAK": 0.01, "HSE06": 0.01}}, {"nucleus": "¹⁷O of atom 86", "is": "a hydroxyl's O", "neighbours_(and_how_many_O_each_metal_has)": "Ga at 2.10 Å (5 O), In at 2.19 Å (6 O), In at 2.28 Å (6 O); H at 0.975 Å", "from_the_defect_Å": 0.98, "in_the_perfect_film": "Ga at 1.91 Å (5 O), In at 2.09 Å (6 O), In at 2.11 Å (5 O)", "moved_from_there_Å": 0.17, "in_the_perfect_film_in_r²SCAN": {"C_Q_MHz": 4.15, "η": 0.95}, "C_Q_MHz": {"r²SCAN": -5.35, "LAK": -5.68, "HSE06": -5.32}, "η": {"r²SCAN": 0.61, "LAK": 0.58, "HSE06": 0.6}}, {"nucleus": "¹¹⁵In of atom 11", "is": "the most changed metal within 4 Å", "neighbours": "O at 2.10, 2.11, 2.17, 2.18, 2.19 and 2.21 Å; nearest metal Ga at 3.12 Å", "from_the_defect_Å": 2.53, "in_the_perfect_film": "O at 2.09, 2.10, 2.13, 2.14, 2.26 and 2.28 Å; nearest metal Ga at 2.99 Å", "moved_from_there_Å": 0.14, "in_the_perfect_film_in_r²SCAN": {"C_Q_MHz": -121, "η": 0.61}, "C_Q_MHz": {"r²SCAN": 106, "LAK": 106, "HSE06": 113}, "η": {"r²SCAN": 0.67, "LAK": 0.67, "HSE06": 0.65}}], "other_atoms_within_4_Å": {"columns": "the atom (and its neighbours), its distance from the defect in Å, C_Q in MHz in the perfect film in r²SCAN, the same here in r²SCAN, LAK and HSE06, and η here in r²SCAN", "rows": ["O 174 (InGa2) 2.02 4.81 4.08 3.77 4.30 0.46", "O 80 (In3) 2.38 4.01 4.18 3.81 4.49 0.26", "O 126 (In2Ga) 2.53 5.61 5.54 5.13 5.78 0.45", "Ga 66 (5 O) 2.69 14.3 24.6 24.9 25.5 0.57", "In 18 (6 O, was 5 O) 2.74 -359 -374 -372 -394 0.52", "In 21 (6 O) 2.82 160 137 136 144 0.64", "Ga 47 (4 O) 2.87 25.3 23.1 23.2 23.8 0.27", "O 76 (In3) 2.99 4.49 4.40 4.03 4.67 0.40", "Ga 54 (4 O, was 5 O) 3.01 -31.5 30.5 30.8 31.5 0.93", "O 179 (In2Ga, was In2Ga2) 3.01 1.91 2.95 2.81 3.06 0.35", "O 82 (In2Ga) 3.06 4.95 4.82 4.48 5.00 0.64", "O 122 (InGa2, was In2Ga2) 3.06 2.62 3.36 3.16 3.52 0.78", "In 32 (5 O) 3.09 205 163 160 172 0.81", "O 112 (In3Ga) 3.37 2.20 2.31 2.27 2.32 0.53", "O 141 (InGa2) 3.41 5.14 5.78 5.45 5.98 0.36", "O 81 (InGa2) 3.45 4.10 4.52 4.22 4.70 0.52", "Ga 42 (4 O) 3.84 -20.7 -16.7 -16.7 -17.5 0.81", "O 78 (In2Ga) 3.88 4.50 4.40 4.12 4.60 0.63", "O 156 (In2Ga) 3.92 5.10 5.04 4.69 5.30 0.13", "O 109 (In3Ga) 3.97 -2.18 -2.58 -2.45 -2.68 0.61"]}, "run_times": ["r²SCAN ground state, with core levels and field gradients, in VASP, 2 runs (180 to 181 atoms): 792 to 824 s each on 16 vCPUs (AMD EPYC, Intel Xeon).", "LAK ground state, with core levels and field gradients, in VASP (181 atoms): 735 s on 16 vCPUs (Intel Xeon).", "HSE06 ground state, with core levels and field gradients, in VASP (181 atoms): 2,862 s on 16 vCPUs (Intel Xeon)."]}